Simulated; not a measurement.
{"material": "amorphous In₅₇Ga₄₃ oxide", "family": "amorphous oxide semiconductors", "design": {"base": "In", "second": "Ga", "second_percent": 43, "third": null, "third_percent": 0, "fourth": null, "fourth_percent": 0}, "nominal_atomic_percent": {"Ga": 17.2, "In": 22.8, "O": 60.0}, "method": "One cell of this glass, which learned potentials quenched from the melt and DFT then relaxed. One cell's values scatter about the glass's. Springs kept the hot anions from pairing. So fast a quench leaves more disorder than a real glass has, and the composition may really crystallise or unmix. VASP then calculated the cells in r²SCAN+rVV10 at one k-point, without spin. A cell counts as relaxed if no force is over 0.15 eV/Å. A learned potential proposes how the ions follow a strain or a field, and directions in which it slides are pinned. That can leave one cell's modulus a fifth too high. The moduli are Voigt's averages, an upper bound. Neighbours are counted within 1.32 times the cation's usual distance to its three nearest anions, and their means are over the cations. The mean bond length averages each kind of bond's median. The formation energy is from the elements' crystals and molecules, whose runs had their own cutoff and k-meshes, with no correction. The electrons' responses are plain r²SCAN's. ε∞ is from our DFT code, by perturbation theory on a 3×3×3 mesh, with the cells as VASP had relaxed them. The ions' part of κ is VASP's, with Born charges from a finite field at one k-point. The spectrum is VASP's, of independent electrons on a 3×3×3 mesh, with the empty bands raised by HSE06's shift. Tauc's line is fitted where α is 30,000 to 200,000 per cm, and no gap is given where it ends well below the cells' lowest transitions. The index is at 633 nm, from our DFT code's ε∞, with that spectrum's dispersion.", "check_against_measurements": {"summary": "Against measurements on dense films and bulk glasses of oxides and oxynitrides, this method's mean error, and its root-mean-square error in a change, were: density 1% low and 5% (45 cases); Young's modulus 18% low and 21% (29 cases); index 1% high and 3% (34 cases); dielectric constant κ 3% low and 37% (76 cases); Tauc gap 13% low and 23% (31 cases, and 1 with no value). Over amorphous materials of all sorts, they were 1% high and 2% for 50 bond lengths, and 1% high and 13% for 53 coordination numbers. No formation energy or thermal conductivity was compared. Those cases had ε∞ from VASP's finite field at one k-point, so the index and κ with our DFT code's ε∞ haven't been compared with measurements.", "properties": {"density": {"bar": "met", "least_change_taken_as_resolved": "12%"}, "Young's modulus": {"bar": "missed, with an error in a change of 21% (23% among films), against a bar of 11% and 64% for predicting no change", "least_change_taken_as_resolved": "26%"}, "refractive index": {"bar": "missed, with an error in a change of 4.1% among films, against a bar of 3.5% and 19% for predicting no change", "least_change_taken_as_resolved": "7%"}, "dielectric constant κ": {"bar": "missed, with an error in a change of 37% (45% among films), against a bar of 15% and 90% for predicting no change", "least_change_taken_as_resolved": "57%"}, "mean bond length": {"bar": "missed, with an error in a change of 2.7% among films, against a bar of 2% and 22% for predicting no change", "least_change_taken_as_resolved": "4%"}, "mean coordination number": {"bar": "missed, with an error in a change of 13% (15% among films), against a bar of 10% and 69% for predicting no change", "least_change_taken_as_resolved": "17%"}}}, "atoms_in_the_cell": {"Ga": 18, "In": 22, "O": 60}, "density_g_per_cm3": 6.291, "youngs_modulus_gpa": 123.43, "mean_coordination": 5.2, "mean_bond_length_angstrom": 2.058, "formation_energy_ev_per_atom": -1.893, "static_dielectric_constant": 13.412, "refractive_index": 2.082, "bulk_modulus_gpa": 112.339, "shear_modulus_gpa": 46.865, "electronic_dielectric_constant": 4.137, "hse06_gap_between_levels_at_gamma_ev": 2.585, "failures": [], "structure_from_the_learned_potential": {"cubic_cell_side_angstrom": 10.794, "positions_angstrom": {"Ga": [[1.324, 1.489, 7.789], [10.347, 7.476, 10.241], [6.923, 1.874, 10.186], [9.971, 2.1, 10.098], [2.718, 6.764, 3.654], [10.591, 7.676, 4.025], [5.015, 5.207, 10.535], [7.472, 9.516, 1.195], [8.369, 9.824, 9.223], [3.608, 0.399, 5.877], [6.086, 4.643, 2.761], [8.572, 7.447, 7.483], [4.9, 10.554, 10.75], [2.179, 9.245, 9.14], [8.428, 6.501, 2.185], [2.166, 1.616, 0.224], [4.857, 5.942, 5.484], [3.288, 8.328, 6.468]], "In": [[2.348, 7.299, 0.765], [8.261, 2.301, 2.53], [1.377, 4.745, 5.364], [9.285, 2.045, 6.492], [2.852, 5.953, 8.533], [5.585, 8.238, 3.337], [6.426, 4.714, 7.868], [8.302, 5.033, 10.434], [5.467, 7.946, 9.061], [4.214, 2.338, 8.163], [2.332, 9.716, 3.378], [8.361, 10.486, 4.312], [6.184, 2.754, 5.198], [8.56, 5.151, 5.35], [5.158, 1.106, 2.596], [10.628, 10.105, 1.274], [3.111, 3.942, 2.627], [0.426, 4.602, 0.808], [6.354, 10.214, 6.576], [0.63, 1.61, 4.133], [10.507, 5.022, 7.947], [0.196, 9.656, 6.597]], "O": [[2.112, 9.579, 5.504], [4.924, 3.122, 3.367], [1.366, 10.47, 8.148], [3.894, 6.706, 10.231], [7.308, 7.919, 2.081], [7.273, 6.248, 6.694], [3.796, 0.296, 4.04], [1.246, 6.826, 4.777], [0.336, 0.947, 6.071], [6.435, 6.103, 9.678], [3.333, 5.201, 4.47], [4.439, 4.296, 8.994], [4.023, 7.647, 4.893], [2.078, 7.889, 7.854], [5.407, 1.117, 9.484], [5.644, 9.973, 1.787], [9.931, 9.15, 4.874], [9.203, 8.975, 10.783], [6.702, 9.241, 4.754], [1.929, 5.779, 2.136], [9.383, 1.661, 4.184], [7.181, 3.547, 9.492], [1.098, 8.737, 10.602], [1.15, 0.399, 2.584], [7.132, 8.752, 7.979], [3.444, 8.098, 2.455], [6.651, 9.598, 10.298], [8.469, 0.881, 9.782], [2.76, 1.863, 6.625], [9.791, 6.289, 0.905], [8.696, 10.571, 2.142], [7.51, 3.922, 3.857], [2.027, 3.287, 0.963], [4.464, 6.865, 7.327], [5.303, 1.339, 6.501], [4.719, 4.843, 1.459], [1.708, 4.725, 7.41], [9.321, 6.364, 3.748], [7.7, 3.427, 6.6], [8.244, 0.241, 6.447], [0.657, 8.471, 2.531], [10.107, 4.075, 9.766], [3.912, 9.296, 9.807], [0.454, 0.894, 10.79], [9.66, 8.963, 8.097], [5.127, 4.281, 6.283], [9.621, 2.977, 1.085], [9.9, 6.526, 6.536], [6.82, 1.195, 3.891], [10.272, 3.962, 5.983], [9.169, 6.516, 9.09], [1.116, 6.154, 10.088], [6.646, 1.973, 1.197], [4.327, 9.792, 6.951], [2.47, 1.976, 9.236], [7.433, 5.111, 1.518], [1.443, 3.405, 3.8], [3.646, 0.767, 0.97], [10.454, 2.12, 8.266], [5.894, 6.148, 3.89]]}}, "structure_relaxed_by_dft": {"cubic_cell_side_angstrom": 10.776, "positions_angstrom": {"Ga": [[1.316, 1.501, 7.769], [10.327, 7.48, 10.191], [6.898, 1.876, 10.168], [9.95, 2.1, 10.089], [2.726, 6.756, 3.646], [10.582, 7.648, 4.043], [5.01, 5.206, 10.525], [7.477, 9.497, 1.18], [8.355, 9.814, 9.197], [3.582, 0.393, 5.87], [6.074, 4.633, 2.764], [8.546, 7.435, 7.455], [4.898, 10.537, 10.734], [2.17, 9.239, 9.129], [8.426, 6.486, 2.183], [2.164, 1.611, 0.222], [4.871, 5.943, 5.489], [3.271, 8.313, 6.453]], "In": [[2.345, 7.281, 0.756], [8.253, 2.281, 2.53], [1.395, 4.72, 5.356], [9.264, 2.039, 6.477], [2.842, 5.934, 8.523], [5.58, 8.237, 3.332], [6.413, 4.713, 7.855], [8.282, 5.045, 10.408], [5.454, 7.942, 9.039], [4.203, 2.354, 8.13], [2.34, 9.698, 3.359], [8.347, 10.461, 4.313], [6.171, 2.746, 5.191], [8.546, 5.134, 5.334], [5.15, 1.101, 2.594], [10.615, 10.092, 1.276], [3.105, 3.936, 2.619], [0.422, 4.604, 0.808], [6.332, 10.205, 6.57], [0.635, 1.604, 4.132], [10.486, 4.987, 7.929], [0.19, 9.634, 6.596]], "O": [[2.105, 9.583, 5.491], [4.913, 3.11, 3.367], [1.359, 10.463, 8.132], [3.893, 6.706, 10.213], [7.319, 7.917, 2.105], [7.236, 6.238, 6.658], [3.815, 0.27, 4.033], [1.268, 6.815, 4.799], [0.326, 0.934, 6.064], [6.43, 6.108, 9.66], [3.345, 5.189, 4.466], [4.427, 4.295, 8.986], [4.027, 7.657, 4.873], [2.06, 7.872, 7.841], [5.384, 1.121, 9.454], [5.648, 9.952, 1.786], [9.884, 9.107, 4.898], [9.173, 8.969, 0.002], [6.69, 9.218, 4.763], [1.909, 5.77, 2.132], [9.369, 1.648, 4.189], [7.168, 3.549, 9.474], [1.089, 8.729, 10.598], [1.158, 0.407, 2.573], [7.123, 8.729, 7.948], [3.452, 8.082, 2.428], [6.631, 9.582, 10.263], [8.449, 0.883, 9.76], [2.742, 1.888, 6.584], [9.779, 6.289, 0.89], [8.689, 10.577, 2.14], [7.506, 3.906, 3.849], [2.027, 3.292, 0.946], [4.453, 6.845, 7.306], [5.288, 1.336, 6.496], [4.694, 4.863, 1.473], [1.708, 4.698, 7.401], [9.335, 6.315, 3.736], [7.689, 3.427, 6.595], [8.237, 0.223, 6.467], [0.651, 8.463, 2.545], [10.084, 4.077, 9.762], [3.901, 9.283, 9.793], [0.454, 0.878, 10.758], [9.671, 8.931, 8.117], [5.109, 4.256, 6.282], [9.616, 2.96, 1.098], [9.878, 6.508, 6.513], [6.808, 1.181, 3.898], [10.265, 3.945, 5.96], [9.139, 6.501, 9.056], [1.117, 6.144, 10.05], [6.627, 1.974, 1.202], [4.312, 9.772, 6.965], [2.474, 1.977, 9.212], [7.412, 5.104, 1.507], [1.437, 3.399, 3.776], [3.636, 0.758, 0.982], [10.43, 2.146, 8.25], [5.906, 6.145, 3.891]]}}, "run_times": ["r²SCAN response to a field in our DFT code, 4 runs (100 atoms): 27 to 31 s each on one H100."]}